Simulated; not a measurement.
{"formula": "V3Si", "space_group": "Pm-3n", "property": "relaxed structure and ground state", "method": {"name": "r²SCAN", "program": "ABINIT 10.8.3", "in_general": "The crystal is relaxed with density functional theory in ABINIT, a plane-wave PAW code, using r²SCAN, a meta-GGA functional, with spin. DFT starts from a learned potential's guess (PET-MAD or PET-OMat) where that lies near the starting structure, and from the starting structure too where the guess goes far. A few collinear magnetic orders are tried wherever a moment survives, and the relaxation keeps the starting symmetry unless such an order lowers it. All this is at 0 K, for perfectly ordered crystals, without zero-point energy, spin–orbit coupling, a Hubbard U or long-range dispersion forces. ABINIT's PAW files are the JTH set, which was made with PBE.", "caveats": ["In our tests r²SCAN made most magnetic metals' net moments too large, a few by over half. A weak moment can be several times too large, and even a large one may not be real."]}, "notes": ["In our tests r²SCAN made most magnetic metals' net moments too large, a few by over half. A weak moment can be several times too large, and even a large one may not be real."], "caution": "Some of these results are doubtful; see the notes after them.", "structure": {"cell": {"a": 4.686}, "sites": [["V", "6c", 0.25, 0, 0.5], ["Si", "2a", 0, 0, 0]], "relaxed_in": "r²SCAN", "starting_structure": "a measured one from the Crystallography Open Database", "before_relaxation": {"space_group": "Pm-3n", "cell": {"a": 4.732}, "sites": [["V", "6c", 0.25, 0, 0.5], ["Si", "2a", 0, 0, 0]]}}, "values": {"volume_Å3_per_atom": 12.86, "density_g_per_cm3": 5.84, "formation_energy_eV_per_atom": -0.501, "band_gap_eV": 0.0, "magnetic_order": "ferromagnetic", "net_spin_moment_μB_per_formula_unit": 0.75, "largest_atomic_spin_moment_μB": 0.18}, "measured": ["Measured at an unlisted temperature: a = 4.732 Å (Kitchingman et al., Journal of Applied Crystallography 12, 473, 1979; COD 2300555). The relaxed volume is 2.9% smaller."], "notes_on_the_results": {"notes": ["Relaxed V₃Si: space group Pm-3n, 8 atoms in the primitive cell, 12.86 Å³ per atom, 5.84 g/cm³", "Neighbours: V has 10 V (2 at 2.34 and 8 at 2.87 Å) and 4 Si at 2.62 Å. Si has 12 V at 2.62 Å [icosahedron].", "Formation energy: −0.501 eV per atom, from bcc V (space group Im-3m) and Si (space group Fd-3m).", "Magnetism: undecided, since the lowest states are too close to rank with confidence. One has no moments, and the results here are for another, which is ferromagnetic, with a net moment of 0.75 μB per formula unit (μ₀M = 0.169 T). The moments within atomic spheres, whose radii are about 0.4 of each atom's shortest bond and so grow with it, are V 0.18 μB. DFT often gives a metal weak moments that the real one lacks, so these may not be real.", "This is the lowest state found from ten collinear starts. On the structure relaxed from parallel spins, rougher runs with fewer k-points give the states these energies in meV per V, by the share of V–V pairs that are opposed: parallel, 0; all at 2.34 Å (0.2 μB on only 1/3 of the V), +3.7; no moments, +3.9.", "Band gap (r²SCAN): none, so it is a metal. The density of states at the Fermi level, averaged over about 0.1 eV, is 1.22 per eV per atom. Its spin polarisation is 33%, in favour of the minority spin."]}, "run_times": {"this_calculation": ["ABINIT, r²SCAN single point, 13 runs: from 62 s (8 atoms, 256 k-points, light settings) to 67 min (16 atoms, 128 k-points, spin-polarised, light settings) on 16 vCPUs, summing to 2.5 h.", "The learned potential PET-OMat, finite-difference Hessian to precondition DFT's relaxation (8 atoms): 17 s on 4 vCPUs (Intel Xeon).", "ABINIT, r²SCAN relaxation (8 atoms, 256 k-points, spin-polarised, 2 steps): 3.9 min on 16 vCPUs (AMD EPYC).", "ABINIT, r²SCAN single point with band energies (8 atoms, 500 k-points, bands at 72 k-points, spin-polarised): 7.8 min on 16 vCPUs (AMD EPYC).", "Together these used 43 vCPU-hours."]}}